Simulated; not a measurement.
{"formula": "NaPb2NpO6", "space_group": "P2_1/c", "property": "Mössbauer parameters", "of": {"nucleus": "237Np"}, "method": {"name": "r²SCAN", "program": "dft", "known_error": "In our tests its isomer shifts missed 6 measured ones by 6 mm/s on average, of a range of 92."}, "notes": ["The parameters are for atoms at rest. They are calculated with harder PAW data than usual. Velocities are for the γ ray of 59.54 keV. The coupling is eQVzz, for the ground level's tabulated quadrupole moment Q of +3886 mb (Stone, IAEA, INDC(NDS)-0833, 2021).", "The isomer shift is against NpAl₂, from the density at the nucleus by a straight line that is fitted to the measured shifts of 6 sites. So few sites, of which only one is in a metal, make the known error itself unsure. The one of Np(VI) was missed by 16 mm/s when it was left out of the fit. We haven't compared this nucleus's calculated couplings with measured ones.", "Spin–orbit coupling is left out, which can move the gradients at and beside Pb and Np. In our tests it moved some heavy elements' by next to nothing, and Bi's in Bi₂Se₃ by over half.", "Where the asymmetry is near 1, the signs and Vzz's axis say little.", "The remaining notes are on the crystal's structure and ground state.", "Where empty 5f levels set the gap, that in r²SCAN can be far narrower than a hybrid functional's, and we haven't tested it against measurement.", "With spin–orbit coupling a gap in r²SCAN is usually too narrow, so it needn't be nearer the real one than the gap without."], "values": {"sites": {"Np": {"isomer_shift_mm_per_s": -81, "quadrupole_coupling_mm_per_s": -99.6, "Vzz_1e21_V_per_m2": -50.9, "asymmetry": 0.95, "Vzz_axis": "at 85° to its shortest bond (to O)"}}}, "structure": {"cell": {"a": 5.829, "b": 6.143, "c": 10.459, "beta": 123.25}, "sites": [["Na", "2a", 0, 0, 0], ["Pb", "4e", 0.2516, 0.0594, 0.731], ["Np", "2d", 0.5, 0, 0.5], ["O", "4e", 0.1817, 0.1598, 0.4828], ["O", "4e", 0.2946, 0.7361, 0.4502], ["O", "4e", 0.3621, 0.0548, 0.2648]], "relaxed_in": "r²SCAN", "starting_structure": "a calculated one from the Alexandria database"}, "ground_state": {"method": "r²SCAN", "program": "dft", "energy_above_hull_meV_per_atom": 63, "magnetic_order": "none"}, "run_times": {"this_property": ["r²SCAN single point with electric field gradients (20 atoms, 126 k-points, 800 eV cutoff): 53 s on 16 vCPUs (Intel Xeon)."]}}